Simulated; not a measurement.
{"formula": "SrPr2Sc2O7", "space_group": "I4/mmm", "property": "electric field gradients and quadrupole couplings", "method": {"name": "r²SCAN", "program": "our DFT code", "known_error": "In our tests on 74 crystals, 83 quadrupole couplings of various elements lay typically 10% from the measured ones, and within 25% four times in five, though small ones can be far off."}, "notes": ["The gradients are for atoms at rest. Vzz is the tensor's principal value of largest size. A coupling is the size of eQVzz/h, for the isotope's tabulated quadrupole moment Q (Stone, IAEA, INDC(NDS)-0833, 2021). A site's number counts its element's sites in the structure's order.", "Any hyperfine field from the 4f moments of Pr is left out.", "The remaining notes are on the crystal's structure and ground state.", "Pr is calculated as trivalent, with its 4f electrons held in the core, so their moment and levels are left out. Its PAW file is pslibrary's, regenerated with an added f projector that was set by agreement with VASP.", "Pr's filled 4f level can really lie above the anions' bands, and narrow the gap greatly.", "The gap in r²SCAN is usually too narrow, unless a real 4f level lies inside it."], "structure": {"cell": {"a": 4.035, "c": 20.705}, "sites": [["Sr", "2a", 0, 0, 0], ["Pr", "4e", 0, 0, 0.1823], ["Sc", "4e", 0, 0, 0.4016], ["O", "2b", 0, 0, 0.5], ["O", "4e", 0, 0, 0.293], ["O", "8g", 0, 0.5, 0.1084]], "relaxed_in": "r²SCAN", "starting_structure": "a calculated one from the Open Quantum Materials Database"}, "values": {"sites": {"Sr": {"Vzz_1e21_V_per_m2": 3.31, "asymmetry": 0.0, "isotope": "87Sr", "quadrupole_coupling_size_MHz": 24.4, "highest_NQR_line_MHz": 4.07}, "Pr": {"Vzz_1e21_V_per_m2": null}, "Sc": {"Vzz_1e21_V_per_m2": 3.28, "asymmetry": 0.0, "Vzz_axis": "along c (towards a neighbouring O)", "isotope": "45Sc", "quadrupole_coupling_size_MHz": 17.5, "highest_NQR_line_MHz": 3.74}, "O1": {"Vzz_1e21_V_per_m2": -2.83, "asymmetry": 0.0, "isotope": "17O", "quadrupole_coupling_size_MHz": 1.75, "highest_NQR_line_MHz": 0.525}, "O2": {"Vzz_1e21_V_per_m2": -2.79, "asymmetry": 0.0, "isotope": "17O", "quadrupole_coupling_size_MHz": 1.72, "highest_NQR_line_MHz": 0.517}, "O3": {"Vzz_1e21_V_per_m2": -3.11, "asymmetry": 0.07, "isotope": "17O", "quadrupole_coupling_size_MHz": 1.92, "highest_NQR_line_MHz": 0.576}}}, "ground_state": {"method": "r²SCAN", "program": "our DFT code", "energy_above_hull_meV_per_atom": 49, "magnetic_order_without_4f_moments": "none"}, "notes_on_the_results": {"notes": ["In 10²¹ V/m², Vzz comes out as −18.3 (asymmetry 0.00) at Pr. That isn't given as a value, since the 4f electrons are frozen as a round shell, which leaves out their own gradient."]}, "run_times": {"this_property": ["Our DFT code, r²SCAN single point with electric field gradients (12 atoms, 243 k-points): 10 s on 4 vCPUs (AMD EPYC)."]}}